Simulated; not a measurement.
{"formula": "CaPbO3", "space_group": "Pnma", "property": "electric field gradients and quadrupole couplings", "method": {"name": "r²SCAN", "program": "dft", "known_error": "In our tests on 74 crystals, 83 quadrupole couplings of various elements lay typically 10% from the measured ones, and within 25% four times in five, though small ones can be far off."}, "notes": ["The gradients are for atoms at rest. Vzz is the tensor's principal value of largest size. A coupling is the size of eQVzz/h, for the isotope's tabulated quadrupole moment Q (Stone, IAEA, INDC(NDS)-0833, 2021). A site's number counts its element's sites in the structure's order.", "Spin–orbit coupling is left out, which can move the gradients at and beside Pb. In our tests it moved some heavy elements' by next to nothing, and Bi's in Bi₂Se₃ by over half.", "We haven't compared a gradient at Pb with measurement, so the known error doesn't cover it.", "The remaining notes are on the crystal's structure and ground state.", "A real form can lie above another if it is made at high pressure or temperature. DFT can also misrank two forms, as r²SCAN puts rutile above anatase, and hcp Co above bcc.", "The gap in r²SCAN is typically 20 to 30% too narrow, by our tests."], "structure": {"cell": {"a": 5.91, "b": 8.172, "c": 5.664}, "sites": [["Ca", "4c", 0.0607, 0.25, 0.4819], ["Pb", "4a", 0, 0, 0], ["O", "4c", 0.4406, 0.25, 0.6267], ["O", "8d", 0.1953, 0.5666, 0.6904]], "relaxed_in": "r²SCAN", "starting_structure": "a calculated one from the Materials Project"}, "values": {"sites": {"Ca": {"Vzz_1e21_V_per_m2": -3.26, "asymmetry": 0.57, "isotope": "43Ca", "quadrupole_coupling_size_MHz": 3.22, "highest_NQR_line_MHz": 0.665}, "Pb": {"Vzz_1e21_V_per_m2": 6.47, "asymmetry": 0.49}, "O1": {"Vzz_1e21_V_per_m2": 10.1, "asymmetry": 0.45, "Vzz_axis": "along b", "isotope": "17O", "quadrupole_coupling_size_MHz": 6.26, "highest_NQR_line_MHz": 1.81}, "O2": {"Vzz_1e21_V_per_m2": 10.9, "asymmetry": 0.2, "Vzz_axis": "at 18° to its shortest bond (to Pb)", "isotope": "17O", "quadrupole_coupling_size_MHz": 6.75, "highest_NQR_line_MHz": 2.01}}}, "ground_state": {"method": "r²SCAN", "program": "dft", "energy_above_hull_meV_per_atom": 17, "magnetic_order": "none"}, "notes_on_the_results": {"notes": ["By Löwdin's projections, O1's p orbital along the axis of Vzz holds 1.49 electrons, and the two across it 1.76 each on average; O2's p orbital along the axis of Vzz holds 1.48 electrons, and the two across it 1.77 each on average. These counts move charge from anions to cations, so they compare only between sites with like neighbours, and to about 0.03 electron. In our tests such counts followed large changes of a gradient, but not always those of about 10%.", "The remaining notes are on the crystal's structure and ground state.", "The crystal lies 17 meV per atom above another structure of this formula, one from OQMD in space group R-3."]}, "run_times": {"this_property": ["r²SCAN single point with electric field gradients (20 atoms, 150 k-points): 22 s on 4 vCPUs (AMD EPYC).", "r²SCAN single point (20 atoms, 150 k-points): 32 s on 4 vCPUs (AMD EPYC).", "Together these used 3.6 vCPU-minutes."]}}